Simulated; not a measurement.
{"formula": "TaPtZn", "space_group": "P-62m", "property": "orbital make-up of the electronic states", "method": {"name": "r²SCAN, with Löwdin's projections of the states", "program": "our DFT code", "known_error": "In our tests on 61 crystals, our DFT code and VASP agreed within 0.05 eV on a centre and 1 point on a share nine times in ten, but another choice of orbitals often changes a share by 10 to 60% of itself, and typically moves a centre by 0.1 eV, or by 0.3 for an early metal's d and 0.7 for a metal's p."}, "notes": ["Our DFT code projects the states on free atoms' orbitals, made orthogonal by Löwdin's method, and our own script averages over energy, so counts and shares are approximate.", "A shell's centre is the mean energy of the middle 80% of its filled states, over all its element's atoms, and its marks are the means around their 10% and 90% points. Its count includes its share of the bonds, so a formally empty shell has one too.", "In our tests against measurement (in arXiv:1505.05245 and arXiv:2007.11150), r²SCAN put the d states of Zn and Cd 1.6 to 3.2 eV too high.", "Energies are from the Fermi level, and states are counted down to −12 eV, or −17 for Ta 5d and Zn 3d. A shell may have gaps between its marks, so its centre is a mean and needn't be a level. Weight in a distant band can pull a mark far out, and the centre too.", "Densities of states are of both spins, and are converged to about 5%, except beside narrow peaks and in dips. Those at the Fermi level are averaged over about 0.1 eV, so beside a steep edge they take in its tail.", "The rest of the states lies in shells that aren't named, such as most elements' outer s, or in no orbital, as between the atoms. Most metals' empty p shells aren't projected on, so their neighbours' counts and shares take in part of that weight.", "These states are calculated without spin–orbit coupling, which would split Pt 5d and Ta 5d."], "structure": {"cell": {"a": 7.531, "c": 2.822}, "sites": [["Ta", "3f", 0.3633, 0, 0], ["Pt", "1a", 0, 0, 0], ["Pt", "2d", "1/3", "2/3", 0.5], ["Zn", "3g", 0.7011, 0, 0.5]], "relaxed_in": "r²SCAN", "starting_structure": "a calculated one from the Alexandria database"}, "values": {"filled_shells": {"Ta 5d": {"electrons_per_atom": 4.3, "centre_eV": -3.0, "lower_mark_eV": -6.7, "upper_mark_eV": -0.8}, "Pt 5d": {"electrons_per_atom": 8.9, "centre_eV": -4.69, "lower_mark_eV": -6.7, "upper_mark_eV": -2.7}, "Zn 3d": {"electrons_per_atom": 9.9, "centre_eV": -7.93, "lower_mark_eV": -8.3, "upper_mark_eV": -7.0}}, "states_at_the_fermi_level_per_eV_per_atom": 0.45, "mean_states_per_eV_per_atom_in_ranges_from_the_fermi_level": {"−1.5 to 0 eV": 0.49, "−0.3 to 0 eV": 0.26, "0 to 0.3 eV": 0.53, "0 to 1.5 eV": 0.65}, "shares_at_the_fermi_level_percent": {"Ta 5d": 56, "Pt 5d": 26, "Zn 3d": 1, "the rest": 18}, "states_at_the_fermi_level_per_eV_per_atom_of_its_element": {"Ta 5d": 0.75, "Pt 5d": 0.34, "Zn 3d": 0.011}}, "ground_state": {"method": "r²SCAN", "program": "our DFT code", "energy_above_hull_meV_per_atom": 14, "magnetic_order": "none"}, "notes_on_the_results": {"notes": ["Within 1.5 eV of the Fermi level the density of states, per eV and atom and averaged over about 0.1 eV, is highest (1.08) at +1.25 eV. Within 1.5 eV of the Fermi level it is lowest (0.21) at −0.30 eV."]}, "run_times": {"this_property": ["Our DFT code, r²SCAN single point with density of states (9 atoms, 468 k-points, 2,300-point k-mesh for the density of states): 72 s on 4 vCPUs (AMD EPYC)."]}}